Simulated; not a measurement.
{"formula": "Ca2Rh5B4", "space_group": "Fmmm", "property": "relaxed structure and formation energy", "method": {"name": "r²SCAN", "program": "dft", "known_error": "On alloys and other crystals with few anions or none in our tests, it missed measured formation enthalpies by 0.05 eV per atom and volumes by 1.5% on average."}, "notes": ["A learned potential took the relaxation's first steps, and DFT finished it. No distortion of lower symmetry was looked for, except any that an order of spins or orbitals brings, so the crystal may be unstable against one.", "The hull is built from a list of measured and predicted phases of these elements, in the same method. Most of those were relaxed by a learned potential and then loosely by DFT, which in a few left the potential's cell as it was.", "In our tests the cohesive energies of 22 transition metals missed by 0.4 eV per atom on average, and a compound carries its elements' errors in proportion.", "The states at the Fermi level are averaged over about 0.1 eV.", "A label such as Rh1 counts that element's sites, in the structure's order.", "The formation energy is relative to fcc Ca, fcc Rh and α-rhombohedral B.", "Our list of phases has no other structure of this formula, so none was compared."], "values": {"formation_energy_eV_per_atom": -0.693, "energy_above_hull_meV_per_atom": 4, "cohesive_energy_eV_per_atom": 5.8, "band_gap_eV": 0.0, "states_at_fermi_level_per_eV_per_atom": 0.38, "unenhanced_sommerfeld_coefficient_mJ_per_K2_per_mol_of_atoms": 0.9, "density_g_per_cm3": 7.08, "volume_Å3_per_atom": 13.61, "magnetic_order": "none", "dimensions_of_bonding": 3, "is_polar": false, "nearest_neighbours_Å": {"Rh–B": 2.1, "Ca–B": 2.99}, "neighbours": {"Ca": "8 B (2 at 2.99, 4 at 3.16 and 2 at 3.31 Å), 10 Rh (4 at 3.05, 2 at 3.17 and 4 at 3.22 Å) and 3 Ca (1 at 3.20 and 2 at 3.64 Å)", "Rh1": "4 B at 2.15 Å, 4 Rh at 2.80 Å and 4 Ca at 3.17 Å", "Rh2": "4 B at 2.18 Å, 6 Rh (2 at 2.73 and 4 at 2.80 Å) and 4 Ca at 3.22 Å", "Rh3": "4 B at 2.10 Å, 4 Rh (2 at 2.73 and 2 at 2.80 Å) and 4 Ca at 3.05 Å", "B": "5 Rh (2 at 2.10, 1 at 2.15 and 2 at 2.18 Å) and 3 Ca (1 at 2.99 and 2 at 3.16 Å)"}, "lowest_mixture_of_other_formulas": [{"formula": "Ca3Rh8B6", "space_group": "Fmmm", "share_of_atoms": 0.773, "formation_energy_eV_per_atom": -0.698, "structure_is_from": "the Materials Project"}, {"formula": "CaRh2B2", "space_group": "Fddd", "share_of_atoms": 0.227, "formation_energy_eV_per_atom": -0.696, "structure_is_from": "the Materials Project"}], "energy_above_that_mixture_meV_per_atom": 4}, "measured": ["Measured at an unlisted temperature: a = 5.460 Å, b = 9.727 Å and c = 11.220 Å (Jung, Journal of the Less Common Metals, 1984; COD 1511561). The relaxed volume is 0.5% larger. In the measured cell, the relaxed fractional coordinates put every atom within 0.01 Å of its measured place.", "Measured: volume 13.54 Å³/atom (diffraction)."], "structure": {"cell": {"a": 5.469, "b": 9.77, "c": 11.207}, "sites": [["Ca", "8i", 0, 0, 0.3574], ["Rh", "4a", 0, 0, 0], ["Rh", "8e", 0.25, 0.25, 0], ["Rh", "8f", 0.25, 0.25, 0.25], ["B", "16m", 0, 0.1613, 0.1304]], "relaxed_in": "r²SCAN", "before_relaxation": {"source": "a measured one from the Crystallography Open Database", "space_group": "Fmmm", "cell": {"a": 5.46, "b": 9.727, "c": 11.22}, "sites": [["Ca", "8i", 0, 0, 0.3576], ["Rh", "4a", 0, 0, 0], ["Rh", "8e", 0.25, 0.25, 0], ["Rh", "8f", 0.25, 0.25, 0.25], ["B", "16m", 0, 0.1604, 0.1299]]}}, "notes_on_the_results": {"notes": ["The relaxed crystal is itself among the listed phases, one from the Materials Project, and the Materials Project or the COD lists a sample in its space group.", "No lower state came from starting with parallel spins."]}, "run_times": {"relaxation_and_ground_state": ["r²SCAN single point, 4 runs (11 atoms): from 5 s (240 k-points, light settings) to 38 s (240 k-points, spin-polarised, light settings) on 4 vCPUs (AMD EPYC), summing to 67 s.", "r²SCAN single point (11 atoms, 9×9×9 k-mesh): 9 s on 16 vCPUs (Intel Xeon).", "r²SCAN relaxation (11 atoms, 256 k-points, 5 steps): 21 s on 16 vCPUs (Intel Xeon).", "r²SCAN single point with band energies (11 atoms, 7×7×7 k-mesh, bands at 258 k-points): 11 s on 16 vCPUs (Intel Xeon).", "Together these used 15 vCPU-minutes."]}}